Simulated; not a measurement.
{"formula": "RbVF4", "space_group": "Cmmm", "property": "magnetic ordering temperature, exchange couplings and magnons", "method": {"name": "r²SCAN+U (U = 1 eV on V) fit to collinear orders' energies, with a classical Monte Carlo", "program": "The DFT code and UppASD 6.0.2", "known_error": "On oxides and fluorides with a U it was mostly too low, and came within a quarter of the measured ordering temperature for 7 of 9 in our first test but only 1 of 11 in a second, where it gave 0.1 to 2 times the measured one, and it was far too high for a ferromagnetic iodide."}, "notes": ["The couplings are from the energies of collinear orders, with the relaxed crystal held. 14 runs were made, in cells of up to 24 atoms. The k-meshes have 24 to 48 points.", "The magnons are from linear spin-wave theory without anisotropy.", "The Curie–Weiss temperature is much rougher than an ordering temperature, and can have the wrong sign where couplings compete.", "A coupling's neighbours are the number of such pairs that an atom of its first site has, on average.", "With the same couplings, quantum spins S would have mean-field and Curie–Weiss temperatures (S + 1)/S times as large as these classical ones.", "With a U the couplings and magnons may still be too strong. Classical spins order too low, which can hide that in the temperature.", "The remaining notes are on the crystal's structure and ground state.", "In our tests on five chlorides and bromides, the gap in r²SCAN with a U was up to 1.5 eV too narrow. We have tested no fluoride, whose gap may be several eV too narrow.", "r²SCAN+U can choose the wrong magnetic order, or give one to a crystal that really has none.", "With a U, an order of the d orbitals can distort a crystal far more than it really does."], "caution": "Some of these results are doubtful; see the notes after them.", "structure": {"cell": {"a": 5.5, "b": 5.529, "c": 6.426}, "sites": [["Rb", "2a", 0, 0, 0], ["V", "2c", 0.5, 0, 0.5], ["F", "4f", 0.25, 0.25, 0.5], ["F", "4l", 0, 0.5, 0.2054]], "relaxed_in": "r²SCAN+U (U = 1 eV on V)", "starting_structure": "a calculated one from the Materials Cloud three-dimensional crystals database, as copied in the data set Massive Atomic Diversity"}, "values": {"neel_temperature_K": 38, "mean_field_temperature_K": 85, "curie_weiss_temperature_K": -90, "model_keeps_the_order": true, "magnon_bandwidth_meV": 22, "fastest_magnon_speed_km_per_s": 9.2, "slowest_magnon_speed_km_per_s": 0.94, "mean_spins_with_what_they_induce_μB": {"V": 2.0}, "chief_couplings": [{"pair": "V–V", "distance_Å": 3.9, "neighbours": 4, "spins": "opposed", "J_meV": -5.65}, {"pair": "V–V", "distance_Å": 5.5, "neighbours": 2, "spins": "parallel", "J_meV": -0.08}, {"pair": "V–V", "distance_Å": 5.53, "neighbours": 2, "spins": "parallel", "J_meV": -0.17}, {"pair": "V–V", "distance_Å": 6.43, "neighbours": 2, "spins": "opposed", "J_meV": -0.02}, {"pair": "V–V", "distance_Å": 7.8, "neighbours": 4, "spins": "parallel", "J_meV": -0.02}]}, "ground_state": {"method": "r²SCAN+U", "program": "dft", "energy_above_hull_meV_per_atom": 28, "magnetic_order": "antiferromagnetic"}, "notes_on_the_results": {"notes": ["They are fitted to E = −Σ J e·e over pairs of unit vectors, so a positive J favours parallel spins. There are 6 couplings, out to 7.8 Å, which take in those of longer bonds. Of the couplings, 1 is too small to tell from none, and taken as none. The fit misses the energies by 0.00 meV per spin, where those energies span 23 meV per spin.", "All of one atom's couplings add up to: V +22.1 meV. In such a sum each counts as positive where it favours this order. In the model, parallel spins lie 23 meV per spin above this order, with the structure held.", "In the model this order is stable against every small turn, so no spiral, canting or other order lies lower.", "In one direction its order has next to no stiffness, since its layers or chains are hardly coupled or since couplings cancel, and a lone layer or chain of such spins never quite orders. So the Monte Carlo's figure is only an estimate: the temperature at which the order spreads across the finite sample that was simulated, or across one of its layers. Whether and where the real crystal orders would depend on its anisotropy and on quantum fluctuations, which are left out.", "The remaining notes are on the crystal's structure and ground state.", "The crystal's structure is within 0.1 Å of space group P4/mmm.", "The crystal's relaxation began in space group P4/mmm with 6 atoms in the primitive cell, and didn't keep that symmetry.", "The crystal lies 28 meV per atom above another structure of this formula, one built by analogy with a form of RbMnF₄, in space group Pbcm."]}, "run_times": {"this_property": ["r²SCAN+U single point, 5 runs (spin-polarised): from 10 s (12 atoms, 48 k-points) to 36 s (24 atoms, 24 k-points) on 4 vCPUs (AMD EPYC), summing to 98 s.", "r²SCAN+U single point, 9 runs (24 atoms, spin-polarised): from 9 s to 12 s (both of those: 30 k-points) on 16 vCPUs (AMD EPYC), summing to 94 s.", "UppASD, classical Heisenberg Monte Carlo temperature scan with the model's ground state and spin waves (2 spins and 14 couplings per cell, supercells of some thousands of spins): 27 s on 16 vCPUs (Intel Xeon).", "Together these used 39 vCPU-minutes."]}}